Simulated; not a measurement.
{"formula": "Cu2ZnGeS4", "space_group": "I-4", "property": "point defect", "of": {"defect": "Zn on Ge's site"}, "method": {"name": "r²SCAN supercell at one k-point, searched from several starting structures in PBEsol, corrected for its size, and set against HSE06's band edges", "program": "VASP 6.6.1, with our DFT code for the band edges and the permittivity, and pydefect 0.10.1 for the correction", "known_error": "This sort of defect wasn't checked systematically, but donors' levels deeper than 0.1 eV were 0.4 eV from measured ones on average, and anion vacancies' 0.6 eV; formation energies were 0.5 eV off for Schottky and Frenkel pairs, nearly all in halides, and a like calculation of neutral oxygen vacancies was 0.8 eV off."}, "notes": ["Charges from +2 to −2 were calculated, in a supercell of 48 atoms whose images lie 9.9 Å apart. There, at one mean-value k-point, away from Γ, VASP relaxed twelve defect structures with PBEsol, and then, with r²SCAN, the best at each charge that the defect held. A relaxation stops, often at its first step in the second functional, once it is predicted to gain under 4 meV more in the first or 8 meV in the second, and that gain is counted. One that runs out of steps may have up to 50 meV left. The size correction (after Kumagai and Oba) uses a static permittivity of 10.3 to 10.7 by axis.", "The remaining notes are on the crystal's structure and ground state.", "r²SCAN puts Cu's and Ag's filled d levels too high, so such a compound's gap is typically 0.6 to 1.1 eV too narrow, and can close."], "caution": "Some of these results are doubtful; see the notes after them.", "structure": {"cell": {"a": 5.308, "c": 10.526}, "sites": [["Cu", "2a", 0, 0, 0], ["Cu", "2c", 0, 0.5, 0.25], ["Zn", "2b", 0, 0, 0.5], ["Ge", "2d", 0, 0.5, 0.75], ["S", "8g", 0.2423, 0.2501, 0.8729]], "relaxed_in": "r²SCAN", "starting_structure": "a calculated one from the Materials Cloud three-dimensional crystals database, as copied in the data set Massive Atomic Diversity"}, "values": {"host_band_gap_eV": 1.9, "stable_charges": [0, -1, -2], "transition_levels": [{"charges": "0/-1", "above_valence_band_eV": 0.1, "below_conduction_band_eV": 1.81, "kind": "probably a shallow acceptor"}, {"charges": "-1/-2", "above_valence_band_eV": 0.51, "below_conduction_band_eV": 1.39}], "formation_energy_with_fermi_level_at_valence_band_top_eV": {"0": 2.4, "-1": 2.5, "-2": 3.01}, "formation_energy_with_fermi_level_in_mid_gap_eV": 1.11, "growth_for_these_energies": {"favours_the_defect": "most", "chemical_potentials_from_elements_at_0_K_eV": {"Zn": -1.13, "Ge": 0.0}, "in_equilibrium_with": ["solid ZnS from the Materials Project", "solid Cu₃GeS₄ from Alexandria"]}, "opposite_growth": {"chemical_potentials_from_elements_at_0_K_eV": {"Zn": -1.41, "Ge": 0.0}, "in_equilibrium_with": ["elemental Ge", "solid GeS₂ from the Materials Project", "solid Cu₅Ge₂S₇ (structure by analogy)"], "adds_to_formation_energy_eV": 0.28}, "unpaired_electrons": {"0": 0, "-1": 1, "-2": 0}}, "ground_state": {"method": "r²SCAN", "program": "our DFT code", "energy_above_hull_meV_per_atom": 0, "magnetic_order": "none"}, "notes_on_the_results": {"notes": ["Aligned by the mean electrostatic potential, HSE06's valence-band top lies 0.68 eV below r²SCAN's, and its conduction-band bottom 0.18 eV above r²SCAN's, whose gap is 1.04 eV with the supercell's settings. Unless it is said below, a deep level stays put while those edges move, so its depth changes by that edge's shift.", "At a charge of 0 and −1 the hole has a wide orbital made of the band's own states, so that hole's energy is counted from the valence-band top, and moves with it from r²SCAN to HSE06.", "At a charge of −2, it has 4 S at 2.31 Å, where Ge had 4 S at 2.26 Å. At a charge of −1, with one unpaired electron, it has 4 S at 2.32 Å, where Ge had 4 S at 2.26 Å. At a charge of 0, it has 4 S at 2.30 to 2.34 Å, where Ge had 4 S at 2.26 Å.", "The following capture's numbers are only for information, and aren't settled, since a carrier has a wide orbital, which so small a cell confines. At a charge of −1 the defect can capture an electron from the conduction-band bottom, which frees 1.39 eV. The atoms then move, by 0.5 amu^½ Å in mass-weighted distance, and give 0.06 eV to phonons, so the emission peaks at 1.33 eV. Of that relaxation, 0.05 eV is the correction for the cell's size, mostly for the ions' polarisation beyond it. The motion and its forces are only those within the cell. They relax too little within the cell for the phonons' energy to be told from noise, but by a classical estimate the band is 0.13 eV wide at half its height at 300 K. As it came, that energy is 32 meV, for a Huang–Rhys factor of 1.9, which is only for information. The two states' parabolas cross 7.2 eV up, which is the classical barrier to capture without light. Any error in HSE06's gap passes into these energies.", "With the Fermi level at the valence-band top, the formation energy is 3.15 eV at a charge of +2 and 2.60 eV at +1. By these runs those charges are never stable, and in a larger cell the defect may not keep them.", "With the Fermi level less than 0.40 eV below the conduction-band bottom its energy is below zero, so it would form until it had pushed the Fermi level back.", "The level (0/−1) is probably shallow, since nearly all of its depth is the correction for the cell's size. Only the nearest neighbours are listed, so longer bonds may be left out."]}, "run_times": {"this_property": ["Our DFT code, r²SCAN single point (8 atoms, 75 k-points): 6 s on 4 vCPUs (AMD EPYC).", "Our DFT code, HSE06 single point with band energies (8 atoms, 5×5×5 k-mesh, bands at 1 k-point): 59 s on 16 vCPUs (AMD EPYC).", "Our DFT code, r²SCAN single point with band energies (8 atoms, 128 k-points, bands at 4 k-points): 8 s on 4 vCPUs (AMD EPYC).", "Our DFT code, r²SCAN DFPT Γ-point phonons, permittivity and Born charges with their ground state (8 atoms, 144 k-points, 9×9×9 k-mesh for the density and further k-points of its own for the field's response): 57 s on 16 vCPUs (AMD EPYC).", "pydefect, finite-size charge corrections, 14 runs: 2 to 3 s each on 4 vCPUs, summing to 33 s.", "Its runs, timed or not, include those on the perfect crystal, and any on an element, but not those behind its hull of competing phases."]}}